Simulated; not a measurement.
{"formula": "CaCoGa", "space_group": "P4/nmm", "property": "magnetocrystalline anisotropy and orbital moments", "method": {"name": "r²SCAN with spin–orbit coupling, in the projected form, by second variation, summed by tetrahedra", "program": "dft", "known_error": "On 20 ferromagnetic metals in our tests, given their measured structures and orders, it had the measured easy direction for 16 and the anisotropy constant within a factor of two for 10, but another order can reverse its sign. r²SCAN has no unique form for spins that can tilt. On 60 random magnets with small cells, in the DFT code but with smearing, older PAW data and coarser k-meshes, the spin–orbit part in its multicollinear form, which we trust less, differed from the projected form's by a median of 21%, and had the other sign for 6. In the projected form, second variation came within 10% of self-consistent runs for 56 of the 58 of those that had both."}, "notes": ["In the calculated order, spins are opposed in all of the Co–Co pairs at 3.04 Å and in none at 4.29 Å. The real crystal's pattern can be another.", "The anisotropy is for 0 K, and includes the dipolar energy. We haven't tested the orbital moments against measurements.", "The remaining notes are on the crystal's structure and ground state.", "r²SCAN puts the magnetic metals Cr, Fe and Co too low in energy beside many of their compounds, so one that has been made can seem unstable, most of all where that element is among its competing phases.", "r²SCAN can give a metal moments that are too large, or that the real one lacks, and can choose the wrong order."], "structure": {"origin_choice": 2, "cell": {"a": 4.295, "c": 6.547}, "sites": [["Ca", "2c", 0.25, 0.25, 0.3182], ["Co", "2a", 0.75, 0.25, 0], ["Ga", "2c", 0.25, 0.25, 0.8243]], "relaxed_in": "r²SCAN", "starting_structure": "a calculated one from the Alexandria database"}, "values": {"anisotropy_constant_MJ_per_m3": -0.17, "anisotropy_energy_meV_per_magnetic_atom": -0.063, "easy_plane_at_right_angles_to": "c", "direction_is_clear_of_the_k_point_error": true, "orbital_moments_μB": {"spins along c": {"Co": 0.062}, "spins along a": {"Co": 0.076}}}, "ground_state": {"method": "r²SCAN", "program": "dft", "energy_above_hull_meV_per_atom": 75, "magnetic_order": "antiferromagnetic"}, "notes_on_the_results": {"notes": ["Spin–orbit coupling is added to the collinear state by second variation. In r²SCAN the spin moments within atomic spheres are Co ±1.49 μB.", "The spins lie in the plane at right angles to c. Along c they cost 0.063 meV per magnetic atom more, so K = −0.167 MJ/m³, to within about 0.013 from the k-points and how they are summed.", "In meV per magnetic atom, the energy along a less that along c is made of −0.072 from spin–orbit coupling in second variation with smearing, +0.002 from removing the smearing and +0.007 from the dipolar fields between the atoms (without a sample's shape). Half the change in each element's spin–orbit energy is Ca +0.004, Co −0.071, Ga −0.004. That splits what two elements cause together equally between them, and would add up to the first part if second order were exact.", "Orbital moments are means over a site's atoms, projected on orthogonalised (Löwdin) atomic orbitals, in second variation, and positive where parallel to the atom's spin.", "The dipolar part is summed over the spin density of the run without spin–orbit coupling. It leaves out each atom's field on itself, taking an atom to be all the points that lie nearest to it. With touching spheres as the atoms, it would be +0.006 meV per magnetic atom, in place of +0.007.", "In its projected form, r²SCAN sees the spin density only along the direction that is being tested, so a tilt of the spins away from that direction has no exchange field.", "The finest k-mesh has 1,152 points. The directions' energies are summed on it by tetrahedra, which have no smearing but converge more slowly with the k-mesh. The density, the spin and orbital moments and the elements' shares have a Gaussian smearing of 0.1 eV. The PAW data and the cutoff, of 561 eV, are the defaults of the DFT code."]}, "run_times": {"this_property": ["r²SCAN single point (12 atoms, 144 k-points, spin-polarised): 40 s on 4 vCPUs (Intel Xeon).", "NumPy and SciPy, dipolar sum over the spin density: 8 s on 4 vCPUs (Intel Xeon).", "r²SCAN single point with force-theorem magnetic anisotropy, continued from the converged state (12 atoms, 144 k-points, 1,152-point k-mesh for the non-self-consistent bands, spin-polarised): 7.1 min on 4 vCPUs (Intel Xeon).", "Together these used 31 vCPU-minutes."]}}